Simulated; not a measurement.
{"formula": "Sc6Cu5Si", "space_group": "Cmmm", "property": "electric field gradients and quadrupole couplings", "method": {"name": "r²SCAN", "program": "dft", "known_error": "In our tests on 74 crystals, 83 quadrupole couplings of various elements lay typically 10% from the measured ones, and within 25% four times in five, though small ones can be far off."}, "notes": ["The gradients are for atoms at rest. Vzz is the tensor's principal value of largest size. A coupling is the size of eQVzz/h, for the isotope's tabulated quadrupole moment Q (Stone, IAEA, INDC(NDS)-0833, 2021). A site's number counts its element's sites in the structure's order."], "caution": "Some of these results are doubtful; see the notes after them.", "structure": {"cell": {"a": 4.576, "b": 13.766, "c": 6.508}, "sites": [["Sc", "4k", 0, 0, 0.248], ["Sc", "8n", 0, 0.3322, 0.2472], ["Cu", "2b", 0.5, 0, 0], ["Cu", "4i", 0, 0.1651, 0], ["Cu", "4j", 0, 0.1695, 0.5], ["Si", "2c", 0.5, 0, 0.5]], "relaxed_in": "r²SCAN", "starting_structure": "a calculated one from the Alexandria database"}, "values": {"sites": {"Sc1": {"Vzz_1e21_V_per_m2": 0.38, "asymmetry": 0.08, "isotope": "45Sc", "quadrupole_coupling_size_MHz": 2.0, "highest_NQR_line_MHz": 0.429}, "Sc2": {"Vzz_1e21_V_per_m2": -0.17, "asymmetry": 0.44, "isotope": "45Sc", "quadrupole_coupling_size_MHz": 0.922, "highest_NQR_line_MHz": 0.194}, "Cu1": {"Vzz_1e21_V_per_m2": 1.13, "asymmetry": 0.43, "Vzz_axis": "along c", "isotope": "63Cu", "quadrupole_coupling_size_MHz": 5.99, "highest_NQR_line_MHz": 3.09}, "Cu2": {"Vzz_1e21_V_per_m2": -0.13, "asymmetry": 0.19, "Vzz_axis": "along b", "isotope": "63Cu", "quadrupole_coupling_size_MHz": 0.71, "highest_NQR_line_MHz": 0.357}, "Cu3": {"Vzz_1e21_V_per_m2": -1.05, "asymmetry": 0.15, "Vzz_axis": "along c", "isotope": "63Cu", "quadrupole_coupling_size_MHz": 5.58, "highest_NQR_line_MHz": 2.8}, "Si": {"Vzz_1e21_V_per_m2": -0.34, "asymmetry": 0.76}}}, "ground_state": {"method": "r²SCAN", "program": "dft", "energy_above_hull_meV_per_atom": 30, "magnetic_order": "none"}, "notes_on_the_results": {"notes": ["At Cu1, a coarser mesh of k-points changes the gradient by 7%.", "At Cu2, a coarser mesh of k-points changes the gradient by 29%.", "By Löwdin's projections, Cu1's d orbitals hold 9.69 electrons, and dxy + dx²−y² − (dxz + dyz)/2 − dz² is −0.02, with z along the axis of Vzz; Cu2's d orbitals hold 9.67 electrons, and dxy + dx²−y² − (dxz + dyz)/2 − dz² is 0.00, with z along the axis of Vzz; Cu3's d orbitals hold 9.70 electrons, and dxy + dx²−y² − (dxz + dyz)/2 − dz² is 0.00, with z along the axis of Vzz. These counts move charge from anions to cations, so they compare only between sites with like neighbours, and to about 0.03 electron. A positive imbalance makes Vzz more positive, but uneven p orbitals, which aren't counted, often outweigh it.", "At Sc1, Sc2 and Si, a coarser mesh of k-points may change the gradient by up to a quarter, or by 0.04 × 10²¹ V/m² where it is small."]}, "run_times": {"this_property": ["r²SCAN single point with electric field gradients (12 atoms, 900 k-points): 27 s on 16 vCPUs (AMD EPYC).", "r²SCAN single point with electric field gradients (12 atoms, 432 k-points): 44 s on 4 vCPUs (AMD EPYC).", "r²SCAN single point (12 atoms, 432 k-points): 59 s on 4 vCPUs (AMD EPYC).", "Together these used 14 vCPU-minutes."]}}